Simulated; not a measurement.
{"formula": "PtSnSe", "space_group": "Pca2_1", "property": "point defect", "of": {"defect": "Br on Se's site"}, "method": {"name": "HSE06 supercell at one k-point, with the atoms held where r²SCAN left them after a search in PBEsol, and corrected for its size", "program": "VASP 6.6.1, with our DFT code for the band gap and the permittivities, and pydefect 0.10.1 for the correction", "known_error": "Twenty donors' levels were 0.13 eV from measured ones on average, but the eight deeper than 0.1 eV were 0.3 off and the worst 1.2."}, "notes": ["Charges from +1 to −1 were calculated, in a supercell of 48 atoms whose images lie 10.9 Å apart. There, at one mean-value k-point, away from Γ, VASP relaxed ten defect structures with PBEsol, and then, with r²SCAN, the best at each charge that the defect held. A relaxation stops, often at its first step in the second functional, once it is predicted to gain under 4 meV more in the first or 8 meV in the second, and that gain is counted. One that runs out of steps may have up to 50 meV left. The size correction (after Kumagai and Oba) uses a static permittivity of 25 to 29 by axis.", "Only the nearest neighbours are listed, so longer bonds may be left out.", "A shallow level's depth isn't the hybrid's own, since the model takes its mass and permittivity from the study in r²SCAN."], "caution": "Some of these results are doubtful; see the notes after them.", "values": {"host_band_gap_eV": 0.64, "stable_charges": [1, 0], "further_charges_may_be_stable": true, "transition_levels": [{"charges": "+1/0", "above_valence_band_eV": 0.64, "below_conduction_band_eV": 0.0, "kind": "shallow donor"}]}, "structure": {"cell": {"a": 6.319, "b": 6.335, "c": 6.297}, "sites": [["Pt", "4a", 0.0009, 0.2457, 0], ["Sn", "4a", 0.1207, 0.6276, 0.1201], ["Se", "4a", 0.1223, 0.1286, 0.3783]], "relaxed_in": "r²SCAN", "starting_structure": "a calculated one from the Materials Cloud three-dimensional crystals database, as copied in the data set Massive Atomic Diversity"}, "ground_state": {"method": "r²SCAN", "program": "our DFT code", "energy_above_hull_meV_per_atom": 0, "magnetic_order": "none"}, "notes_on_the_results": {"notes": ["VASP then ran HSE06 on two of the defect's structures and on the perfect cell, with the atoms held. Those are the states that were stable in r²SCAN or might become so, and the hybrid hasn't tested any other charge. The valence-band top is the perfect cell's highest level, moved by r²SCAN's step from its k-point to the true top, and the gap of 0.6 eV is HSE06's by our DFT code. These values leave out spin–orbit coupling, which hardly changes the ground state's gap.", "As the Fermi level rises through the gap, the defect's charge goes from +1 to 0. (+1/0) is shallow: no deeper state of its electron was found, and a hydrogen-like model with a calculated band mass of 0.18 free-electron masses binds it by under 0.01 eV. No negative state was found to be stable in the gap.", "Counting from the valence-band top, the study from r²SCAN's energies, in the same gap, has (+1/0) shallow, under 0.01 eV from the conduction-band bottom by a hydrogen-like model.", "At a charge of +1, it has 3 Pt at 2.67 to 2.71 Å and 1 Sn at 2.81 Å, where Se had 3 Pt at 2.61 Å and 1 Sn at 2.66 Å.", "In HSE06 some of the charge is in a band at a charge of 0, so that state is left out.", "This method can miss carriers that trap themselves on low-spin Co in its oxides, so it may miss one on Pt here, and a shallow level may in truth be deep. At a charge of −1 the extra electrons spread widely from each of the search's usual starting structures that settled in PBEsol, whose conduction band lies too low. So four distorted starting structures were relaxed again at a k-point where that band lies 0.20 eV higher. None gave a settled structure with those electrons localised in the gap. A DX centre isn't ruled out.", "These further numbers aren't settled. A state at a charge of 0 isn't counted, since some of the charge is in a band. If it is counted, then by HSE06's own states, at +1 and 0, (+1/0) lies 0.28 eV inside the conduction band. The energy of so spread an electron depends on the cell. At its one k-point, the perfect crystal's lowest empty level lies 0.52 eV above the conduction-band bottom, and the electron gains up to 0.13 eV by exchange with itself.", "The remaining notes are on the crystal's structure and ground state.", "In r²SCAN, a gap as narrow as this crystal's is often half the real one, or less."]}, "run_times": {"this_property": ["Our DFT code, r²SCAN single point (12 atoms, 36 k-points): 12 s on 4 vCPUs (AMD EPYC).", "Our DFT code, HSE06 single point with band energies, 2 runs (12 atoms, 54 k-points): 1.8 min (bands at 1 k-point) and 2.9 min (bands at 6 k-points) on 16 vCPUs (AMD EPYC).", "Our DFT code, HSE06 single point (12 atoms, 54 k-points): 75 s on 16 vCPUs (AMD EPYC).", "Our DFT code, r²SCAN single point with band energies (12 atoms, 5×5×5 k-mesh, bands at 4 k-points): 19 s on 4 vCPUs (AMD EPYC).", "Our DFT code, r²SCAN DFPT Γ-point phonons, permittivity and Born charges with their ground state (12 atoms, 150 k-points, 576-point k-mesh for the density and further k-points of its own for the field's response): 5.6 min on 16 vCPUs (AMD EPYC).", "pydefect, finite-size charge corrections, 10 runs: 2 s each on 4 vCPUs, summing to 20 s.", "Its runs, timed or not, include those on the perfect crystal, and the semilocal search for the defect's structures."]}}